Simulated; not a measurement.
{"formula": "BaAu2GeS4", "space_group": "C222_1", "property": "spin–orbit splittings at the band edges", "method": {"name": "r²SCAN with spin–orbit coupling", "program": "dft", "known_error": "In our tests on 11 semiconductors with no atom heavier than tellurium, r²SCAN's split-off energies were typically 5% under the measured ones (in Carrier and Wei, arXiv:cond-mat/0403409), while its gaps are usually too narrow, and its spin splittings have had only one test against measurement (Sakano et al., arXiv:1205.3005)."}, "notes": ["The bands, and so the gap, were made self-consistent with spin–orbit coupling, with no atom moved.", "Coordinates of k are in the reciprocal axes of the conventional cell.", "The remaining notes are on the crystal's structure and ground state.", "The gap in r²SCAN is typically 20 to 30% too narrow, by our tests."], "structure": {"cell": {"a": 6.471, "b": 11.122, "c": 11.096}, "sites": [["Ba", "4b", 0, 0.2272, 0.25], ["Au", "8c", 0.0207, 0.0925, 0.5932], ["Ge", "4a", 0.4791, 0, 0], ["S", "8c", 0.1806, 0.335, 1], ["S", "8c", 0.2167, 0.4903, 0.3324]], "relaxed_in": "r²SCAN", "starting_structure": "a guess, made by putting other elements into another crystal's structure, and relaxing or resizing it with learned potentials"}, "values": {"r²SCAN_gap_without_the_coupling_eV": 1.26, "r²SCAN_gap_with_the_coupling_eV": 1.17, "valence_top_at": "zone-boundary point k = (0, 1, 0)", "conduction_bottom_at": "near k = (0.01, 0, 0)", "valence_spin_splitting_meV": 0, "valence_spin_splitting_coefficient_α_eV_Å": 0.2, "conduction_spin_splitting_meV": 7, "conduction_spin_splitting_coefficient_α_eV_Å": 0.28}, "ground_state": {"method": "r²SCAN", "program": "dft", "energy_above_hull_meV_per_atom": 0, "magnetic_order": "none"}, "notes_on_the_results": {"notes": ["Without the coupling, neither edge is a threefold level that lies clear of the other bands, so no split-off energy is given.", "Spins at the valence edge: the band's two branches lie within 1 meV of each other. Near the zone-boundary point k = (0, 1, 0) they part by 2αk, with a linear coefficient α of 0.20 eV Å along [0 0 1], 0.09 along [1 0 0], and next to nothing at right angles to both. The spins point towards the point or away from it, in a radial pattern. Their component along any one axis makes up at most 82% of their squared length, with each direction of k weighted by its splitting squared. Rashba's pattern makes up 0% of the spins' squared length, with the same weights.", "Spins at the conduction edge: the band's two branches lie 7.4 meV apart. The edge lies 0.013 Å⁻¹ from Γ, where time reversal makes them meet, and 1.4 meV lower than the band there. Near Γ they part by 2αk, with a linear coefficient α of 0.28 eV Å along [1 0 0], 0.19 along [0 1 0], and next to nothing at right angles to both. The spins turn the opposite way to k as k goes round the point, in Dresselhaus's pattern. Their component along any one axis makes up at most 68% of their squared length, with each direction of k weighted by its splitting squared. Rashba's pattern makes up 0% of the spins' squared length, with the same weights."]}, "run_times": {"this_property": ["r²SCAN+SOC single point with band energies (16 atoms, 24 k-points, with a search for the band edges over many further k-points): 1.9 min on 16 vCPUs (AMD EPYC)."]}}